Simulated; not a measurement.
{"series": "Capture at the levels of Sn_Hf–Cu_i in monoclinic HfO₂", "what_changes": "the charge", "about": "These values are gathered from the members' own records, and the series may have further members that aren't given here. A pair of members is compared in the methods that have both. The methods disagree on it if two put it in opposite orders, each by more than any stated margin, and it's otherwise too close to tell if one is within that margin. Signs are counted likewise. A percentage is null where the mean size is within the margin. Agreement between methods doesn't show that they're right.", "quantities": [{"quantity": "the level above the valence band, in eV", "methods_and_checks": ["DFT, in supercells of 120 to 224 sites, with the screened hybrid HSE06, r²SCAN with 1/ε∞ of exact exchange (DD-r²SCAN), the middle-range hybrid HISS and plain r²SCAN. Each has its own band edges and its own curves, along the line between the two charges' minima. A small v is a vacancy. HSE06's levels passed their lab check, missing 55 measured ones, mostly in Si, Ge and GaN, by 0.13 eV on average (10% of the gap), while HISS's and r²SCAN's failed it. HSE06's differences within a host missed by 0.14 eV, nearly their own mean size, its only three in oxides were about 0.4 eV too shallow, and no gate oxide or silicon nitride was checked."], "members": [{"member": "(+3/+2)", "note": "Its own record has further notes.", "HSE06": 0.66, "DD-r²SCAN": 0.96, "HISS": 0.94, "r²SCAN": 0.35}, {"member": "(+2/+1)", "note": "Its own record has further notes.", "HSE06": 2.46, "DD-r²SCAN": 3.06, "HISS": 3.0, "r²SCAN": 1.72}, {"member": "(+1/0)", "note": "0 is never the stable charge.", "HSE06": 4.28, "DD-r²SCAN": 4.82, "HISS": 5.03, "r²SCAN": 3.5}, {"member": "(0/-1)", "note": "0 is never the stable charge.", "HSE06": 4.02, "DD-r²SCAN": 4.57, "HISS": 4.72, "r²SCAN": 3.3}, {"member": "(-1/-2)", "note": "-2 is never the stable charge. Its own record has further notes.", "HSE06": 5.4, "DD-r²SCAN": 5.92, "HISS": 6.17, "r²SCAN": 4.54}, {"member": "(-2/-3)", "note": "-2 is never the stable charge. Its own record has further notes. The search for starts, in HSE06 or r²SCAN, met a state well under its own lowest Sn_Hf–Cu_i(-3), at this charge or another, in which the host had rearranged further or another defect had formed. That state wasn't taken as a start.", "HSE06": 5.04, "DD-r²SCAN": 5.58, "HISS": 5.8, "r²SCAN": 4.19}], "agreement": {"margin": 0.03, "all methods": {"on_each_member's_sign": {"agree": 6, "disagree": 0}, "on_each_pair's_order": {"agree": 15, "disagree": 0}}, "DD-r²SCAN against HSE06": {"on_each_member's_sign": {"agree": 6, "disagree": 0}, "on_each_pair's_order": {"agree": 15, "disagree": 0}, "mean_difference": 0.508, "mean_absolute_difference_as_percent_of_the_mean_size": 14.0, "mean_absolute_difference_in_changes_between_members_as_percent_of_their_mean_size": 5.0}, "HISS against HSE06": {"on_each_member's_sign": {"agree": 6, "disagree": 0}, "on_each_pair's_order": {"agree": 15, "disagree": 0}, "mean_difference": 0.633, "mean_absolute_difference_as_percent_of_the_mean_size": 17.4, "mean_absolute_difference_in_changes_between_members_as_percent_of_their_mean_size": 10.0}, "r²SCAN against HSE06": {"on_each_member's_sign": {"agree": 6, "disagree": 0}, "on_each_pair's_order": {"agree": 15, "disagree": 0}, "mean_difference": -0.71, "mean_absolute_difference_as_percent_of_the_mean_size": 19.5, "mean_absolute_difference_in_changes_between_members_as_percent_of_their_mean_size": 10.0}}}, {"quantity": "the mean of the two charges' relaxation energies, in eV", "methods_and_checks": ["DFT, in supercells of 120 to 224 sites, with the screened hybrid HSE06, r²SCAN with 1/ε∞ of exact exchange (DD-r²SCAN), the middle-range hybrid HISS and plain r²SCAN. Each has its own band edges and its own curves, along the line between the two charges' minima. A small v is a vacancy. These missed their lab check: 20 in HSE06, mostly in GaN, were too large by 0.17 eV on average (53% of their mean), as an offset and not a factor, though changes within a host were good to 28%."], "members": [{"member": "(+3/+2)", "note": "Its own record has further notes.", "HSE06": 1.06, "DD-r²SCAN": 1.1, "HISS": 1.18, "r²SCAN": 0.87}, {"member": "(+2/+1)", "note": "Its own record has further notes.", "HSE06": 1.65, "r²SCAN": 1.5}, {"member": "(+1/0)", "note": "0 is never the stable charge. r²SCAN's rests on an extended curve.", "HSE06": 1.26, "DD-r²SCAN": 1.35, "HISS": 1.44, "r²SCAN": 1.13}, {"member": "(0/-1)", "note": "0 is never the stable charge.", "HSE06": 1.03, "DD-r²SCAN": 1.07, "HISS": 1.15, "r²SCAN": 0.92}, {"member": "(-1/-2)", "note": "-2 is never the stable charge. Its own record has further notes. HSE06's, DD-r²SCAN's, HISS's and r²SCAN's rest on an extended curve.", "HSE06": 1.13, "DD-r²SCAN": 1.21, "HISS": 1.26, "r²SCAN": 1.08}, {"member": "(-2/-3)", "note": "-2 is never the stable charge. Its own record has further notes.", "HSE06": 0.95, "DD-r²SCAN": 0.99, "HISS": 1.03, "r²SCAN": 0.87}]}, {"quantity": "the classical barrier to capturing an electron, in eV, where the level is in the gap and the curves give one under 2.5", "methods_and_checks": ["DFT, in supercells of 120 to 224 sites, with the screened hybrid HSE06, r²SCAN with 1/ε∞ of exact exchange (DD-r²SCAN), the middle-range hybrid HISS and plain r²SCAN. Each has its own band edges and its own curves, along the line between the two charges' minima. A small v is a vacancy. These missed their lab check: half of 16 in HSE06 were 0.12 to 2.3 eV where the measured activation energy is under 0.09, so a high one doesn't show that the real capture is slow."], "members": [{"member": "(+3/+2)", "note": "Its own record has further notes. HSE06's is over 2.5."}, {"member": "(+2/+1)", "note": "Its own record has further notes."}, {"member": "(+1/0)", "note": "0 is never the stable charge. HSE06's, DD-r²SCAN's, HISS's and r²SCAN's rest on an extended curve.", "HSE06": 0.01, "DD-r²SCAN": 0.05, "HISS": 0.0, "r²SCAN": 0.0}, {"member": "(0/-1)", "note": "0 is never the stable charge.", "r²SCAN": 0.05}, {"member": "(-1/-2)", "note": "-2 is never the stable charge. Its own record has further notes. DD-r²SCAN's and r²SCAN's rest on an extended curve.", "DD-r²SCAN": 0.06}, {"member": "(-2/-3)", "note": "-2 is never the stable charge. Its own record has further notes.", "HSE06": 0.02, "DD-r²SCAN": 0.0, "HISS": 0.02, "r²SCAN": 0.07}]}, {"quantity": "the classical barrier to capturing a hole, in eV, where the level is in the gap and the curves give one under 2.5", "methods_and_checks": ["DFT, in supercells of 120 to 224 sites, with the screened hybrid HSE06, r²SCAN with 1/ε∞ of exact exchange (DD-r²SCAN), the middle-range hybrid HISS and plain r²SCAN. Each has its own band edges and its own curves, along the line between the two charges' minima. A small v is a vacancy. These missed their lab check: half of 16 in HSE06 were 0.12 to 2.3 eV where the measured activation energy is under 0.09, so a high one doesn't show that the real capture is slow."], "members": [{"member": "(+3/+2)", "note": "Its own record has further notes.", "HSE06": 0.03, "DD-r²SCAN": 0.0, "HISS": 0.01, "r²SCAN": 0.08}, {"member": "(+2/+1)", "note": "Its own record has further notes. r²SCAN's rests on an extended curve.", "r²SCAN": 0.0}, {"member": "(+1/0)", "note": "0 is never the stable charge. HSE06's is over 2.5."}, {"member": "(0/-1)", "note": "0 is never the stable charge. HSE06's is over 2.5."}, {"member": "(-1/-2)", "note": "-2 is never the stable charge. Its own record has further notes. HSE06's is over 2.5."}, {"member": "(-2/-3)", "note": "-2 is never the stable charge. Its own record has further notes. HSE06's is over 2.5."}]}]}